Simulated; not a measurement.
{"material": "amorphous Al₀.₅B₀.₅O₀.₉₁N₀.₃₉ on GaN", "family": "amorphous insulators on GaN and silicon carbide", "design": {"channel": "GaN", "host": "Al", "guest": "B", "share": 0.5, "nitrogen": 0.3}, "what": "one cell of amorphous Al₀.₅B₀.₅O₀.₉₁N₀.₃₉", "formula": "Al29B29N22O54", "method": "Quenched from the melt with the learned potential PET-MAD, which also gave the vibrations, and relaxed with its cell in r²SCAN (our DFT code). The gap with vibrations is from one snapshot, so its difference from the gap at rest is noisy. A gap is at Γ. It passes over one filled level for every 20 anions, and up to as many empty ones that are spread over fewer than ten atoms. The optical permittivity is from r²SCAN in VASP.", "check_against_measurements": {"summary": "Barriers for holes were compared with 18 photoemission values from three groups, mostly of simple oxides on GaN. A change of insulator within one group's values was 0.63 eV off, against 1.03 eV for predicting no change, but among the metal oxides alone it was hardly better than predicting no change. Barriers for electrons failed the same check (1.6 eV off, no better than no change), and oxynitrides, the interface's own dipole and the other properties are unchecked.", "properties": {"barrier for holes": {"bar": "missed, with an error in a change of 0.63 eV, where 0.5 was allowed and predicting no change gives 1.03", "least_change_taken_as_resolved": "0.65 eV"}}, "failed": {"barrier for electrons": "an error in a change of 1.63 eV, against a bar of 0.50 and 1.60 for predicting no change"}}, "known_limit": "Against 12 measured cases on GaN and SiC, ten of this method's conduction edges were within about 0.8 eV, as often high as low. MgO's was about 3 eV too low, and that of an oxide of Al and Ti 1.5 eV too high. So a change in the barrier for electrons between insulators was no better than predicting none.", "caveats": ["By our own rule, a cell is partly crystallised if its cations' strongest Bragg peak is over half a perfect crystal's. Glassy ones have 0.15 to 0.4 of it, and some lie between.", "The hybrid's gaps of these glasses can miss those of real films by about 2 eV either way. Silica's is 9.9 eV against a measured 8.9 (Afanas'ev and Stesmans, 2000), and MgO's barriers on GaN are 2.3 eV for holes and 0.1 for electrons, against a measured 1.2 and 2.8 (Supardan and colleagues, 2019)."], "quench_ps": 14.1, "partly_crystallised": false, "density_g_cm3": 2.415, "optical_permittivity_zz": 2.66, "gap_ev": {"r2scan": 4.247, "hse06": 5.165, "dielectric_dependent_pbe0": 7.033, "dielectric_dependent_pbe0_with_vibrations": 6.941}, "cations": {"Al": {"anions_around": 4.483, "median_bond_angstrom": 1.841}, "B": {"anions_around": 2.931, "median_bond_angstrom": 1.413}}, "largest_force_left_ev_angstrom": 0.042, "structure_from_learned_potential": {"lattice_angstrom": [[11.624, 0.0, 0.0], [0.0, 11.624, 0.0], [0.0, 0.0, 11.624]], "sites_fractional": [["Al", 0.3265, 0.913, 0.37], ["O", 0.528, 0.7027, 0.3006], ["O", 0.3138, 0.8499, 0.6649], ["B", 0.7401, 0.9073, 0.4263], ["O", 0.3104, 0.2838, 0.928], ["N", 0.5132, 0.3022, 0.1783], ["N", 0.3692, 0.205, 0.7557], ["O", 0.34, 0.6383, 0.4722], ["Al", 0.8091, 0.7764, 0.0423], ["Al", 0.1884, 0.8757, 0.211], ["N", 0.4906, 0.9134, 0.1345], ["O", 0.1171, 0.2335, 0.0676], ["O", 0.5774, 0.4578, 0.8201], ["N", 0.9827, 0.2974, 0.3999], ["Al", 0.8782, 0.9865, 0.7743], ["O", 0.0318, 0.8912, 0.1842], ["O", 0.1441, 0.4635, 0.9975], ["Al", 0.3969, 0.1397, 0.9143], ["B", 0.5971, 0.2766, 0.2698], ["O", 0.5311, 0.1671, 0.5067], ["N", 0.9901, 0.3478, 0.8864], ["O", 0.8539, 0.9557, 0.4503], ["Al", 0.448, 0.7672, 0.1846], ["Al", 0.4908, 0.1808, 0.6547], ["B", 0.3231, 0.1513, 0.3648], ["Al", 0.2242, 0.3396, 0.0419], ["Al", 0.0886, 0.5669, 0.3318], ["Al", 0.8796, 0.3241, 0.5251], ["O", 0.5449, 0.2067, 0.9259], ["O", 0.1387, 0.4218, 0.3051], ["Al", 0.5718, 0.7178, 0.6594], ["O", 0.4392, 0.8684, 0.4543], ["Al", 0.6629, 0.6929, 0.3757], ["O", 0.2128, 0.145, 0.4049], ["B", 0.8463, 0.5569, 0.9606], ["O", 0.847, 0.6782, 0.592], ["B", 0.3304, 0.9617, 0.664], ["O", 0.1677, 0.2276, 0.7275], ["O", 0.4559, 0.6217, 0.6853], ["Al", 0.0264, 0.2271, 0.7706], ["B", 0.401, 0.9931, 0.1083], ["O", 0.9219, 0.1666, 0.0276], ["B", 0.8416, 0.5452, 0.3978], ["Al", 0.097, 0.6125, 0.0409], ["B", 0.8681, 0.5673, 0.6034], ["B", 0.5023, 0.9538, 0.7333], ["B", 0.2294, 0.7726, 0.9223], ["N", 0.7819, 0.6631, 0.9242], ["O", 0.6825, 0.6767, 0.7537], ["N", 0.9719, 0.5565, 0.9609], ["O", 0.4323, 0.1015, 0.065], ["B", 0.4301, 0.6882, 0.9554], ["Al", 0.5814, 0.1742, 0.0898], ["N", 0.8199, 0.0318, 0.2079], ["O", 0.3178, 0.7997, 0.263], ["N", 0.4413, 0.0166, 0.6393], ["N", 0.177, 0.9391, 0.3583], ["B", 0.8481, 0.0527, 0.5241], ["O", 0.3542, 0.2525, 0.3171], ["N", 0.9323, 0.5697, 0.3241], ["O", 0.7774, 0.0506, 0.8709], ["Al", 0.4535, 0.7195, 0.4357], ["B", 0.3368, 0.3159, 0.8161], ["O", 0.221, 0.6368, 0.6402], ["O", 0.7305, 0.5629, 0.3817], ["N", 0.9244, 0.2836, 0.6676], ["N", 0.3364, 0.7227, 0.8792], ["B", 0.2086, 0.0246, 0.0327], ["N", 0.6411, 0.1621, 0.2495], ["B", 0.0022, 0.934, 0.0705], ["Al", 0.1435, 0.9943, 0.8345], ["B", 0.0668, 0.3547, 0.3495], ["O", 0.1775, 0.7361, 0.0243], ["B", 0.2586, 0.1595, 0.7216], ["B", 0.9648, 0.175, 0.3955], ["N", 0.0238, 0.0841, 0.3466], ["O", 0.8677, 0.156, 0.4666], ["Al", 0.5959, 0.3047, 0.4989], ["O", 0.7473, 0.8143, 0.3593], ["O", 0.5079, 0.3544, 0.6132], ["N", 0.0814, 0.0281, 0.0301], ["O", 0.6122, 0.3466, 0.3593], ["O", 0.8736, 0.4874, 0.5111], ["N", 0.2762, 0.9731, 0.1171], ["N", 0.341, 0.3792, 0.138], ["O", 0.0639, 0.6304, 0.1902], ["B", 0.7352, 0.0988, 0.2434], ["O", 0.0128, 0.0679, 0.7944], ["Al", 0.8369, 0.7047, 0.7486], ["Al", 0.3249, 0.7065, 0.7213], ["Al", 0.4707, 0.4679, 0.7072], ["B", 0.3928, 0.3043, 0.22], ["O", 0.7933, 0.4548, 0.9847], ["Al", 0.636, 0.3428, 0.9253], ["O", 0.2388, 0.0378, 0.7031], ["O", 0.2537, 0.0643, 0.9264], ["O", 0.8281, 0.0578, 0.6383], ["Al", 0.7625, 0.2195, 0.6937], ["B", 0.6033, 0.922, 0.0846], ["N", 0.9001, 0.905, 0.0166], ["Al", 0.6295, 0.0892, 0.8628], ["O", 0.6518, 0.9673, 0.4675], ["N", 0.7614, 0.3027, 0.8295], ["O", 0.8637, 0.6908, 0.1556], ["Al", 0.8146, 0.0393, 0.032], ["O", 0.5866, 0.7001, 0.5111], ["N", 0.5263, 0.4387, 0.0103], ["O", 0.6723, 0.83, 0.0766], ["Al", 0.8441, 0.2988, 0.9732], ["B", 0.2338, 0.6311, 0.5246], ["O", 0.3455, 0.4221, 0.7769], ["O", 0.7122, 0.2544, 0.0426], ["Al", 0.9356, 0.9679, 0.2922], ["O", 0.1404, 0.6183, 0.4549], ["O", 0.6269, 0.1467, 0.7186], ["B", 0.1403, 0.0535, 0.3717], ["O", 0.4141, 0.6837, 0.0699], ["O", 0.8852, 0.8425, 0.7614], ["O", 0.6474, 0.0307, 0.0386], ["B", 0.4628, 0.3934, 0.0995], ["B", 0.033, 0.4495, 0.943], ["Al", 0.508, 0.0126, 0.4846], ["B", 0.541, 0.5187, 0.9216], ["N", 0.5467, 0.643, 0.9151], ["B", 0.6626, 0.6626, 0.8729], ["O", 0.8795, 0.5342, 0.7186], ["Al", 0.8796, 0.3934, 0.7753], ["O", 0.7317, 0.3018, 0.5634], ["O", 0.1688, 0.8519, 0.8591], ["O", 0.3937, 0.0549, 0.3708], ["O", 0.4994, 0.0053, 0.8434], ["B", 0.0408, 0.1491, 0.0431], ["O", 0.5559, 0.8545, 0.7157], ["B", 0.9379, 0.6335, 0.2193]]}, "structure_after_r2scan": {"lattice_angstrom": [[11.619, -0.015, 0.057], [-0.015, 11.385, -0.057], [0.057, -0.057, 11.791]], "sites_fractional": [["Al", 0.3252, 0.9087, 0.3666], ["O", 0.5248, 0.6946, 0.3025], ["O", 0.318, 0.8459, 0.6688], ["B", 0.7375, 0.9056, 0.424], ["O", 0.3122, 0.2847, 0.9281], ["N", 0.5113, 0.3016, 0.1761], ["N", 0.3697, 0.2069, 0.7564], ["O", 0.3392, 0.6299, 0.4766], ["Al", 0.8081, 0.773, 0.0486], ["Al", 0.189, 0.8724, 0.207], ["N", 0.4886, 0.9094, 0.1379], ["O", 0.1171, 0.2337, 0.0641], ["O", 0.5792, 0.4579, 0.8239], ["N", 0.9857, 0.2998, 0.4028], ["Al", 0.8783, 0.9883, 0.772], ["O", 0.0325, 0.8922, 0.1802], ["O", 0.1432, 0.4659, 0.9964], ["Al", 0.4, 0.1363, 0.9115], ["B", 0.5917, 0.2793, 0.2698], ["O", 0.5281, 0.169, 0.5049], ["N", 0.9899, 0.3496, 0.8821], ["O", 0.8517, 0.9522, 0.449], ["Al", 0.4471, 0.7588, 0.1858], ["Al", 0.4893, 0.1846, 0.6516], ["B", 0.3202, 0.1512, 0.3637], ["Al", 0.2247, 0.3413, 0.04], ["Al", 0.0924, 0.5763, 0.3381], ["Al", 0.8818, 0.3271, 0.526], ["O", 0.5472, 0.2075, 0.9246], ["O", 0.1445, 0.4284, 0.3151], ["Al", 0.5765, 0.7199, 0.6572], ["O", 0.4347, 0.8646, 0.4531], ["Al", 0.6601, 0.6869, 0.3742], ["O", 0.2109, 0.1458, 0.4081], ["B", 0.844, 0.5581, 0.9611], ["O", 0.8426, 0.6847, 0.5947], ["B", 0.3304, 0.9604, 0.6656], ["O", 0.1696, 0.2321, 0.7237], ["O", 0.4599, 0.6243, 0.688], ["Al", 0.0279, 0.2301, 0.7654], ["B", 0.4008, 0.9902, 0.1069], ["O", 0.9229, 0.1651, 0.0234], ["B", 0.8449, 0.5485, 0.4024], ["Al", 0.0948, 0.6147, 0.0448], ["B", 0.8687, 0.5732, 0.6046], ["B", 0.505, 0.9579, 0.7271], ["B", 0.2279, 0.7717, 0.9236], ["N", 0.7805, 0.6648, 0.9242], ["O", 0.6825, 0.6794, 0.7558], ["N", 0.9696, 0.5584, 0.9661], ["O", 0.4347, 0.0983, 0.0605], ["B", 0.428, 0.6871, 0.9584], ["Al", 0.5823, 0.1716, 0.0883], ["N", 0.8206, 0.0353, 0.2064], ["O", 0.3153, 0.793, 0.2604], ["N", 0.4397, 0.0177, 0.6366], ["N", 0.1766, 0.937, 0.3524], ["B", 0.8477, 0.0504, 0.5227], ["O", 0.3483, 0.2523, 0.311], ["N", 0.936, 0.5779, 0.3308], ["O", 0.7748, 0.0469, 0.8703], ["Al", 0.4521, 0.7126, 0.4382], ["B", 0.3383, 0.3184, 0.8181], ["O", 0.2234, 0.6296, 0.6459], ["O", 0.7335, 0.5577, 0.3836], ["N", 0.9235, 0.2857, 0.6662], ["N", 0.3358, 0.7213, 0.8825], ["B", 0.2107, 0.0222, 0.0296], ["N", 0.6396, 0.1645, 0.2507], ["B", 0.0023, 0.9309, 0.0672], ["Al", 0.1402, 0.9928, 0.8389], ["B", 0.0738, 0.3567, 0.3564], ["O", 0.1756, 0.7404, 0.027], ["B", 0.2593, 0.1606, 0.7222], ["B", 0.9657, 0.1759, 0.3969], ["N", 0.0234, 0.0836, 0.3455], ["O", 0.8685, 0.1559, 0.4676], ["Al", 0.5951, 0.3079, 0.4976], ["O", 0.7434, 0.8111, 0.3559], ["O", 0.5101, 0.3566, 0.6156], ["N", 0.0831, 0.0243, 0.022], ["O", 0.5998, 0.3512, 0.3594], ["O", 0.8777, 0.4925, 0.5133], ["N", 0.2761, 0.972, 0.1144], ["N", 0.3395, 0.3816, 0.1367], ["O", 0.066, 0.6316, 0.1939], ["B", 0.7348, 0.1022, 0.2429], ["O", 0.0129, 0.0698, 0.7926], ["Al", 0.8375, 0.7051, 0.7529], ["Al", 0.3258, 0.703, 0.7264], ["Al", 0.4745, 0.4699, 0.7122], ["B", 0.3895, 0.3046, 0.2164], ["O", 0.7904, 0.4529, 0.9796], ["Al", 0.6391, 0.3452, 0.9264], ["O", 0.2384, 0.0365, 0.7056], ["O", 0.2569, 0.0604, 0.9246], ["O", 0.8283, 0.0558, 0.6364], ["Al", 0.7628, 0.2214, 0.6879], ["B", 0.6029, 0.9172, 0.0909], ["N", 0.8981, 0.9027, 0.0191], ["Al", 0.6314, 0.0948, 0.8535], ["O", 0.6491, 0.9675, 0.4646], ["N", 0.7611, 0.2985, 0.8272], ["O", 0.8646, 0.6849, 0.1573], ["Al", 0.8115, 0.0386, 0.0318], ["O", 0.5863, 0.6959, 0.5102], ["N", 0.5264, 0.4412, 0.0124], ["O", 0.6712, 0.8224, 0.0874], ["Al", 0.8452, 0.2955, 0.9674], ["B", 0.2335, 0.6289, 0.5312], ["O", 0.3482, 0.4273, 0.7815], ["O", 0.7141, 0.2511, 0.0405], ["Al", 0.9351, 0.9685, 0.2862], ["O", 0.1385, 0.627, 0.4634], ["O", 0.6264, 0.1485, 0.712], ["B", 0.1393, 0.0524, 0.3701], ["O", 0.4098, 0.6762, 0.0709], ["O", 0.8933, 0.8422, 0.7639], ["O", 0.6483, 0.0254, 0.0443], ["B", 0.4617, 0.3943, 0.0991], ["B", 0.032, 0.4514, 0.9424], ["Al", 0.5047, 0.0116, 0.4826], ["B", 0.541, 0.5206, 0.9249], ["N", 0.5473, 0.6468, 0.9182], ["B", 0.662, 0.666, 0.8731], ["O", 0.8808, 0.5393, 0.7188], ["Al", 0.8782, 0.3952, 0.7751], ["O", 0.7322, 0.3051, 0.5589], ["O", 0.1666, 0.8468, 0.857], ["O", 0.3921, 0.0542, 0.37], ["O", 0.5001, 0.008, 0.8379], ["B", 0.0418, 0.1474, 0.0375], ["O", 0.5669, 0.8621, 0.7072], ["B", 0.9402, 0.6342, 0.2235]]}, "run_times": ["r²SCAN and HSE06 on the channel's crystal in our DFT code (4 atoms): 11 s on 16 vCPUs (Intel Xeon).", "melt, quench and vibrations of the glass with PET-MAD, 6 runs (134 atoms): 3,518 to 6,356 s each on 4 vCPUs (AMD EPYC).", "r²SCAN relaxation of the glass in our DFT code, 6 runs (134 atoms): 129 to 418 s each on 16 vCPUs (AMD EPYC, Intel Xeon).", "levels of the glass in our DFT code, once with HSE06 and twice with dielectric-dependent PBE0, 6 runs (134 atoms): 173 to 423 s each on 16 vCPUs (AMD EPYC, Intel Xeon).", "melt and quench of the insulator on the channel with PET-MAD, 10 runs (319 atoms): 717 to 1,908 s each on 16 vCPUs (AMD EPYC, Intel Xeon).", "r²SCAN relaxation of the stack in our DFT code, 10 runs (409 atoms): 470 to 1,843 s each on 16 vCPUs (AMD EPYC, Intel Xeon)."]}